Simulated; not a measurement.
{"formula": "MgCrSe2", "space_group": "P4/mmm", "property": "lattice thermal conductivity", "of": {"temperature_K": 300}, "method": {"name": "the phonons' Boltzmann equation with three-phonon, four-phonon and isotope scattering but none by electrons or spins, and wave-like tunnelling between branches, on forces from r²SCAN", "program": "The DFT code, phono3py 4.13 and FourPhonon 1.3, with our own scripts for the force constants", "known_error": "In our test on six metals, against the lattice's part in published calculations that have the electrons' scattering, three came within 15% and three were about 2 to 4 times too high, and four carbides and nitrides that we checked for their high values were 4 to 9 times too high."}, "notes": ["The crystal is taken as perfectly ordered, and any mixing of its elements on one kind of site, as in a solid solution, would usually lower the conductivity, and greatly if their masses differ widely.", "The conductivity is a mean over directions, for the perfect lattice as it is at 0 K, whether or not that survives to this temperature.", "The force constants were fitted to the forces in 70 randomly displaced supercells, without the long-range forces of Born charges, which need a gap.", "The forces are those of the antiferromagnetic state that was calculated, at 0 K. Heat that the spins carry is left out, and so is their scattering of phonons. That scattering would lower the lattice's part, above all where the spins are disordered.", "In r²SCAN the crystal has no gap, or one of under 0.1 eV. Heat that electrons carry, which is most of a good metal's, is left out, and so is their scattering of phonons. In our test, InAs, InSb and black phosphorus, whose calculated gaps are under 0.1 eV, came within 13% of their measured conductivities. Cu, TiC and θ-TaN came within 15% of the lattice's part in published calculations that have that scattering, but W was 4 times as high. Al was about 2 to 3.5 times as high as published even without it. TiN, HfN, TaC and NbC, which were checked for their high values, were 4 to 9 times as high as published lattice parts.", "The strongest bonds set the cubic forces' share, which says little of a loosely held atom.", "The carriers' medians are weighted by the heat that each mode carries, and that of the free path needn't be the product of the other two. These medians follow whichever modes still carry the heat, so more scattering can raise them.", "Branches are counted from the lowest at each wavevector.", "The phonons' mesh has 3,757 wavevectors, and a listed mode's share of the heat is that of all its equivalent wavevectors together. The modes nearest Γ also stand for the longer waves that the mesh misses, so their shares, and those of the lowest frequencies, depend on the mesh.", "Tunnelling between branches is in the conductivity, and is left out of the shares of the heat and of the medians.", "The grains' walls are taken to scatter every phonon. The values by axis within one grain include tunnelling.", "An element's sites are numbered in the order in which the structure lists them.", "The heat capacity and the diffusivity too are the vibrations' alone.", "The supercells' electrons are smeared by 0.2 eV, which weakens any anomaly that comes from the Fermi surface.", "Wavevectors q are in the reciprocal axes of the conventional cell.", "The remaining notes are on the crystal's structure and ground state.", "Without a U, r²SCAN can turn an insulating sulfide or selenide with moments into a metal, as r²SCAN did GaV₄S₈ in our tests, though most such metals had no gap in HSE06 either.", "r²SCAN can give a metal moments that are too large, or that the real one lacks, and can choose the wrong order.", "r²SCAN puts the magnetic metals Cr, Fe and Co too low in energy beside many of their compounds, so this crystal's energy above the hull may be too high."], "caution": "The crystal's structure or ground state is in some doubt; see the notes after the results.", "values": {"conductivity_W_per_m_K": 7.1, "conductivity_by_axis_W_per_m_K": {"a": 7.4, "b": 7.4, "c": 6.6}, "isotopically_pure_conductivity_W_per_m_K": 7.4, "conductivity_in_100_nm_grains_W_per_m_K": 4.5, "conductivity_by_axis_within_one_100_nm_grain_W_per_m_K": {"a": 4.9, "b": 4.9, "c": 3.9}, "frequency_below_which_heat_is_carried_in_100_nm_grains_cm-1": {"50%": 89, "90%": 144}, "percent_of_heat_by_the_lowest_three_branches_in_100_nm_grains": 63, "lattice_thermal_diffusivity_mm2_per_s": 3.6, "isochoric_heat_capacity_MJ_per_m3_K": 2.0, "heat_carriers": {"median_free_path_nm": 26, "median_speed_km_per_s": 2.5, "median_lifetime_ps": 10, "percent_of_heat_capacity_that_carries_half_the_heat": 2.1}, "frequency_below_which_heat_is_carried_cm-1": {"50%": 67, "90%": 131}, "percent_of_heat_by_frequency_cm-1": {"0 to 20": 12, "20 to 40": 20, "40 to 60": 14, "60 to 80": 14, "80 to 100": 15, "100 to 120": 12, "120 to 140": 7, "140 to 160": 3, "over 160": 4}, "percent_of_heat_by_branch": {"1": 39, "2": 17, "3": 19, "4": 8, "5": 7, "6": 6, "7 to 12": 4}, "modes_that_carry_the_most_heat": [{"branch": 1, "at": "q = (1/17, 0, 0)", "equivalent_wavevectors": 4, "frequency_cm-1": 14, "speed_km_per_s": 2.8, "lifetime_ps": 440, "percent_of_heat": 5.2}, {"branch": 1, "at": "q = (1/17, 1/17, 1/13)", "equivalent_wavevectors": 8, "frequency_cm-1": 24, "speed_km_per_s": 2.7, "lifetime_ps": 210, "percent_of_heat": 3.5}, {"branch": 2, "at": "q = (0, 0, 1/13)", "equivalent_wavevectors": 2, "frequency_cm-1": 13, "speed_km_per_s": 2.8, "lifetime_ps": 560, "percent_of_heat": 3.0}, {"branch": 1, "at": "q = (0, 0, 1/13)", "equivalent_wavevectors": 2, "frequency_cm-1": 13, "speed_km_per_s": 2.8, "lifetime_ps": 560, "percent_of_heat": 3.0}, {"branch": 1, "at": "q = (1/17, 1/17, 0)", "equivalent_wavevectors": 4, "frequency_cm-1": 20, "speed_km_per_s": 2.6, "lifetime_ps": 250, "percent_of_heat": 2.3}, {"branch": 2, "at": "q = (1/17, 1/17, 0)", "equivalent_wavevectors": 4, "frequency_cm-1": 20, "speed_km_per_s": 2.7, "lifetime_ps": 230, "percent_of_heat": 2.2}, {"branch": 3, "at": "q = (1/17, 0, 1/13)", "equivalent_wavevectors": 8, "frequency_cm-1": 35, "speed_km_per_s": 4.9, "lifetime_ps": 32, "percent_of_heat": 1.9}, {"branch": 3, "at": "q = (1/17, 0, 0)", "equivalent_wavevectors": 4, "frequency_cm-1": 26, "speed_km_per_s": 4.9, "lifetime_ps": 42, "percent_of_heat": 1.6}], "heat_capacity_weighted_anharmonic_linewidth_percent_of_frequency": 2.1, "cubic_forces_at_classical_thermal_displacements_percent_of_harmonic": 21, "four_phonon_percent_of_heat_carrying_phonons_scattering": 14, "tunnelling_percent_of_conductivity": 2}, "structure": {"cell": {"a": 3.815, "c": 5.395}, "sites": [["Mg", "1a", 0, 0, 0], ["Cr", "1d", 0.5, 0.5, 0.5], ["Se", "1b", 0, 0, 0.5], ["Se", "1c", 0.5, 0.5, 0]], "relaxed_in": "r²SCAN", "starting_structure": "a calculated one from the Alexandria database"}, "ground_state": {"method": "r²SCAN", "program": "dft", "energy_above_hull_meV_per_atom": 27, "magnetic_order": "antiferromagnetic"}, "notes_on_the_results": {"notes": ["The conductivity would be 24% higher without four-phonon scattering, and 2% lower in the relaxation-time approximation.", "Our own correction for the longest sound waves, which phono3py's mesh samples poorly, gives 9% of the conductivity.", "By the fitted force constants, the lowest optical mode at Γ is 82 cm⁻¹, moving the atoms mostly perpendicular to c, with 65% of its kinetic energy on Se (38% on Se2 and 26% on Se1), 18% on Mg and 18% on Cr; and the lowest mode of the waves that double the cell, at Z, is 66 cm⁻¹, moving the atoms mostly perpendicular to c, with 60% of its kinetic energy on Se (60% on Se1) and 40% on Cr. A mode can be low because its atoms are heavy, so these shares needn't show which atom is held most loosely.", "A separate calculation of its harmonic spectrum, by frozen waves, found no imaginary mode at its own wavevectors.", "The remaining notes are on the crystal's structure and ground state.", "The Cr ions lie on a symmetry axis and, by a rough count from the net moment, may have their d level partly filled, and no run started from a Jahn–Teller distortion that alternates from ion to ion. So r²SCAN could have missed a gap that needs such a distortion, or an order of the orbitals or charges."]}, "run_times": {"this_property": ["Drawing of randomly displaced supercells: 1 s on 4 vCPUs (AMD EPYC).", "r²SCAN single point, 74 runs (spin-polarised): from 15 s (32 atoms, 30 k-points) to 2.3 min (32 atoms, 50 k-points) on 16 vCPUs, summing to 72 min.", "phono3py and FourPhonon, phonon Boltzmann transport with three-phonon scattering and randomly sampled four-phonon processes, after a fit of force constants to given forces (4 atoms, 3,757 three-phonon q-points): 3.3 min on 16 vCPUs (AMD EPYC).", "Together these used 20 vCPU-hours."]}}